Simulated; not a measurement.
{"formula": "Rb2LiGaF6", "space_group": "R-3m", "property": "elastic stiffness", "method": {"name": "r²SCAN, from the stresses under strains of about 1% with the atoms relaxed, at 0 K", "program": "dft", "known_error": "In our tests of r²SCAN on semiconductors and insulators without moments, the bulk modulus was typically 6% from the measured one (167 crystals), and the shear modulus 4%, mostly too high (57)."}, "notes": ["The constants are the independent ones, in Voigt's notation, with x along a and y in the plane of a and b.", "The first three moduli are a polycrystal's, as Hill's means of Reuss's and Voigt's bounds, and they give the sound speeds and the Debye temperature. The hydrostatic bulk modulus is a single crystal's, in the limit of zero pressure. The minimum conductivity is Cahill's estimate of what vibrations alone would carry in the same solid fully disordered, at high temperature, and isn't the crystal's.", "An elastically stable crystal can still have unstable vibrations.", "The remaining notes are on the crystal's structure and ground state.", "The gap of a halide in r²SCAN is typically 25 to 35% too narrow, by our tests."], "structure": {"cell": {"a": 5.839, "c": 28.397}, "sites": [["Rb", "6c", 0, 0, 0.1275], ["Rb", "6c", 0, 0, 0.2833], ["Li", "6c", 0, 0, 0.4039], ["Ga", "3a", 0, 0, 0], ["Ga", "3b", 0, 0, 0.5], ["F", "18h", 0.1481, 0.8519, 0.4593], ["F", "18h", 0.1559, 0.8441, 0.0381]], "relaxed_in": "r²SCAN", "starting_structure": "a measured one from the Crystallography Open Database"}, "values": {"bulk_modulus_GPa": 46.8, "shear_modulus_GPa": 26.4, "young_modulus_GPa": 66.6, "poisson_ratio": 0.26, "elastically_stable": true, "elastic_constants_GPa": {"C11": 83.7, "C12": 30.0, "C13": 24.0, "C33": 98.1, "C44": 22.5, "C14": 2.8}, "density_g_per_cm3": 4.3, "hydrostatic_bulk_modulus_GPa": 46.7, "bulk_modulus_bounds_GPa": [46.7, 46.8], "shear_modulus_bounds_GPa": [25.9, 26.9], "universal_anisotropy_index": 0.19, "bulk_over_shear_modulus": 1.77, "young_moduli_along_x_y_z_GPa": [69.7, 69.7, 88.0], "linear_compressibilities_along_x_y_z_per_TPa": [7.41, 7.41, 6.57], "longitudinal_sound_speed_km_per_s": 4.37, "transverse_sound_speed_km_per_s": 2.48, "mean_sound_speed_km_per_s": 2.75, "debye_temperature_K": 340, "minimum_lattice_thermal_conductivity_W_per_m_K": 0.89}, "ground_state": {"method": "r²SCAN", "program": "dft", "energy_above_hull_meV_per_atom": 0, "magnetic_order": "none"}, "run_times": {"this_property": ["r²SCAN relaxation in a fixed cell for the elastic constants, 5 runs (20 atoms, 64 k-points): from 6 s (1 step) to 17 s (5 steps) on 16 vCPUs (AMD EPYC), summing to 64 s."]}}